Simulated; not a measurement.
{"formula": "PuRhHg", "space_group": "Cmcm", "property": "optical response and colour of a metal", "method": {"name": "r²SCAN", "program": "dft", "known_error": "In our tests on 21 metals, its reflectance near 633 nm missed the measured one by 4 percentage points in the median, but by 19 to 28 in copper, TiN and AuAl₂, and in an earlier test by 38 in VN."}, "notes": ["The spectrum is that of independent particles, without local fields or spin–orbit coupling. The free electrons' damping isn't calculated, but taken as 0.1 eV. The transitions between bands are smeared by 0.1 eV, and their lifetimes, which would smooth peaks and dips, are left out.", "A reflectance is a flat surface's at normal incidence, and the colour is that of its mirror reflection in daylight. They and ε are means over polarisations. The film is free-standing and has that mean ε, and the sunlight is AM1.5G. The sphere is far smaller than the wavelength, and a value for a range is a mean over photon energy.", "These are the figures of the magnetic order that is given, and can change much with that order. The plasma energy and colour can be far off if the moments are false. Correlation, which makes the electrons of a narrow f band heavier, is left out, so the real plasma energies are probably lower. r²SCAN misplaces the f levels of Pu, so the transitions from or to them are unreliable.", "The lowest plasmon is taken as the first energy at which ε₁ rises through zero with an ε₂ under 2, or under 5 if that zero is sharp. The strongest peak of energy loss can lie far higher. Over 8 eV ε₁ often grazes zero, so the plasmon can be many eV wide, and another zero could have counted. Its energy hasn't been tested against measurement.", "The remaining notes are on the crystal's structure and ground state.", "A partly filled 5f shell has several states in r²SCAN, and a calculation can end in one that is up to 0.1 eV per atom above the lowest, with another gap and another ranking of the magnetic orders. In our tests, r²SCAN's volumes for metals with moments on plutonium ran from 6% too small to 10% too large.", "The ground state's moments on plutonium are the spins alone, without the orbital moments that spin–orbit coupling brings. The real moments on plutonium, and their order, may be quite different, and in many such metals they vanish.", "DFT can miss strong correlation in the 5f bands of plutonium, so the real states at the Fermi level may be quite different.", "r²SCAN can give a metal moments that are too large, or that the real one lacks, and can choose the wrong order."], "caution": "The crystal's structure or ground state is in some doubt; see the notes after the results.", "values": {"unscreened_plasma_energy_of_free_electrons_eV": 1.88, "least_unscreened_plasma_energy_over_polarisations_eV": 1.59, "polarisation_of_plasmon_and_onset": "along a", "lowest_plasmon_eV": 12.11, "interband_onset_eV": null, "reflectance_percent": {"450 nm": 49, "550 nm": 56, "633 nm": 56, "650 nm": 56}, "permittivity_at_633_nm": {"ε1": -0.93, "ε2": 21}, "interband_ε2": {"0.5 eV": 98, "0.75 eV": 66, "1 eV": 45, "1.25 eV": 37, "1.5 eV": 30, "2 eV": 21, "3 eV": 15, "5 eV": 7.6}, "plasmonic_quality_−ε1/ε2_at_633_nm": 0.04, "colour_CIELAB": {"L*": 79, "a*": -2, "b*": 5, "C*": 6}, "sunlight_absorbed_by_an_opaque_piece_percent": 41, "daylight_through_a_10_nm_film_percent": 22, "width_of_hyperbolic_range_eV": 0.0, "absorption_of_a_small_sphere_in_water_um2_per_um3": {"400 to 700 nm": 15, "700 to 1350 nm": 4.5}, "mean_interband_ε2_from_800_to_2500_nm": 51}, "structure": {"cell": {"a": 3.776, "b": 17.797, "c": 3.897}, "sites": [["Pu", "4c", 0, 0.095, 0.25], ["Rh", "4c", 0, 0.4443, 0.25], ["Hg", "4c", 0, 0.2899, 0.25]], "relaxed_in": "r²SCAN", "starting_structure": "a guess, made by putting other elements into another crystal's structure, and relaxing or resizing it with learned potentials"}, "ground_state": {"method": "r²SCAN", "program": "dft", "energy_above_hull_meV_per_atom": 0, "magnetic_order": "antiferromagnetic", "kind_of_order_is_decided_in_this_method": false}, "notes_on_the_results": {"notes": ["The free electrons' plasma energy is 1.88 eV (2.1 along a, 1.6 along b and 1.9 along c). The plasmon is given for light polarised along a, where the crystal conducts best. That polarisation's ε₁ first rises through zero at 2.70 eV, but with an ε₂ of 14 that is too damped to count as a plasmon. The lowest zero that is sharp, or has little loss, is the plasmon at 12.11 eV.", "For light polarised along a, the ε₂ of the transitions between bands is already over 1 at 0.3 eV, the lowest energy that is looked at, so no onset is given. A clear window, in which it stays under 1 just above the plasmon, is looked for only where the plasmon lies under 5 eV.", "At 633 nm, by axis, ε is −1.2 + 24i along a, 2.2 + 20i along b and −3.8 + 20i along c. Depending on the polarisation, it reflects 57% along a, 52% along b and 58% along c, a contrast of 6 points.", "The absorption of a small sphere of it in water has no strong, clear peak between 0.5 and 5 eV, but rises to 72 μm² per μm³ by 5 eV. The sphere's plasmon needs ε₁ near −3.5 and a small ε₂.", "From 0.47 eV to 1.30 eV, ε₁ is negative for one polarisation and positive for another, and that is the widest of several such stretches. But to count as hyperbolic it has to be larger in size than ε₂ in both, and no such range is 0.05 eV wide. Within that stretch it comes nearest at 0.80 eV, where ε is −14 + 67i along a, 1.8 + 62i along b and 9.1 + 61i along c.", "The remaining notes are on the crystal's structure and ground state.", "The magnetic order is undecided, since the lowest states are too close to rank with confidence."]}, "run_times": {"this_property": ["r²SCAN single point with independent-particle optics (6 atoms, 720 k-points, 72 empty bands, k·p interpolation between the k-points, spin-polarised): 31 min on 16 vCPUs (Intel Xeon)."]}}